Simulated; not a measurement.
{"subject": "Diffusion of one Mo adatom on Cu(111) under 1.5% of biaxial tension", "series": ["Adatoms on Cu(111) under 1.5% of biaxial tension, in which the adatom changes", "Mo adatoms on Cu(111), under strain, in which the biaxial strain changes"], "substrate": "The cell has Cu₆₄ and one adatom, in 10.22 × 10.22 Å at 60°, and is 21.7 Å high. It was cut from the fcc crystal (a = 3.561 Å in r²SCAN+rVV10), with close-packed rows along x, and its lowest 32 atoms are held. The clean slab was relaxed in each semilocal method, also from one random shake, which found nothing lower by over 0.02 eV. No other reconstruction was tried, whatever the real face does.", "method": {"r²SCAN+rVV10": "Plane-wave PAW in the DFT code, with a cutoff of 450 eV (the middle of a smooth one), 3 × 3 k-points centred on Γ, Gaussian smearing of 0.15 eV extrapolated to zero, and a dipole correction. Spin is collinear, with a free moment. Each site and saddle is converged to 0.03 eV/Å on DFT's own forces, and each saddle's DFT curvature along its path is negative or nearly zero, unless a doubt says otherwise. Forces had an SCF tolerance of 1e-6 eV an atom, which is looser than the default. Each energy had the default, and the program's search for lower electronic states.", "PBEsol": "Converged in the same way at its own lattice constant (+0.1%), with a cutoff of 420 eV. Its points began at r²SCAN+rVV10's, and it had no search of its own for other sites or paths.", "RPBE": "Converged in the same way at its own lattice constant (+3.2%), with a cutoff of 420 eV. Its points began at r²SCAN+rVV10's, and it had no search of its own for other sites or paths.", "search": "The learned potential PET-MAD-S v1.6.0 and then PET-OMat-S v1.0.0, corrected to this case's 12 r²SCAN+rVV10 points, proposed the structures. From 6 unlike places it found 2 sites and traced 1 path between sites, and 6 exchanges with one surface atom, of which DFT followed the lowest if it came within about 0.6 eV of the hops. Every energy here is DFT's, but which sites a saddle joins, and the stability of each point in other directions, rest on that corrected potential. An exchange that DFT didn't follow can still end far below the adatom's lowest site.", "left_out": "The energies have no zero-point or thermal part, and no spin–orbit coupling. The cell is neutral, and the surface has no defects but those named."}, "known_errors": ["No measurement on a strained, capped, alloyed or partly covered metal was compared. Against 87 measured barriers on flat faces, mostly of metals, r²SCAN+rVV10's median error is 26% (0.08 eV), more often too high than too low, which misses our mark of 20%. Between cases that share an adatom or a substrate and differ by over 0.1 eV, it has the right order in 169 of 186 pairs, with a mean error of 47% of the mean difference. The measurements have errors too, and those of different laboratories sometimes differ severalfold. On the 67 that all three have, the median errors are 25% in r²SCAN+rVV10, 26% in PBEsol and 19% in RPBE.", "Against 26 measured adsorption energies of metal atoms, nearly all on metals, r²SCAN+rVV10's median error is 26% (0.53 eV; always guessing the measured median gives 15%), and it binds too strongly in 21. That misses our mark of 10%.", "A harder search from other starts, begun on another potential, was made for 24 random cases of this sort. It changed none of 31 barriers by over 0.03 eV, and 2 more had a value in only one of the searches. Rearranged structures are only met by chance, and it met one over 0.1 eV below the usual search's lowest in 1 of those cases. In one its lowest site was 1.6 eV (20%) higher.", "In 15 random cases on flat metals, two more layers with a finer k-mesh and more vacuum changed barriers by a mean of 0.01 eV (2% of their mean size) and at most 0.03 eV, and adsorption energies by a mean of 0.04 eV (1% or less of their mean size) and at most 0.14 eV. In 1 case the larger cell gave no barrier. In one more the two cells' lowest sites were unlike structures, 2.8 eV apart.", "In 11 random cases on flat metals, a wider cell changed barriers by a mean of 0.01 eV (3% of their mean size) and at most 0.07 eV, and adsorption energies by a mean of 0.04 eV (1% of their mean size) and at most 0.11 eV. In one more the two cells' lowest sites were unlike structures, 1.1 eV apart."], "meanings": "An adsorption energy is from the clean slab and the free atom, and is negative where the atom binds. A barrier for hopping is the highest saddle on the lowest route that was found from the adatom's lowest site to a copy of it, less that site's energy. A structure counts as rearranged, and not as a site, if an atom of the slab has left its place, or if the adatom lies over 2 Å below where it would touch the slab from above (by covalent radii).", "energies_eV": {"barrier for hopping, in the easiest direction": {"r²SCAN+rVV10": 0.024, "PBEsol": 0.021, "RPBE": 0.02}, "adsorption energy": {"r²SCAN+rVV10": -2.532, "PBEsol": -2.879, "RPBE": -2.004}}, "agreement_between_methods": ["The barrier for hopping spans 0.004 eV among these 3 methods, or 18% of their mean size.", "The adsorption energy spans 0.875 eV among these 3 methods, or 35% of their mean size.", "They agree on the sign of each energy that more than one of them gives."], "rates_per_second": {"about": "At 25, 100, 250 and 400 °C, for crossing one copy of that saddle from the site that its barrier counts from, by transition-state theory with no tunnelling or recrossing. Every method takes r²SCAN+rVV10's prefactors, which treat the adatom alone, on a held slab, as a quantum harmonic oscillator. The prefactors haven't been checked against measurements, and an error of 0.1 eV in a barrier changes a rate 49-fold at 25 °C and 5.6-fold at 400 °C.", "hopping, in the easiest direction": {"prefactor": "1.2e12, 1.2e12, 1.2e12, 1.2e12 (from vibrations of 1.6, 1.7 and 4.1 THz at the site, and 2.2 and 4.1 THz across the saddle)", "note": "The barrier is under 3 kT from 25 °C in r²SCAN+rVV10, PBEsol and RPBE. The motion is then no longer by separate hops, and the rate is only a scale.", "r²SCAN+rVV10": "4.9e11, 5.9e11, 7.3e11, 8.2e11", "PBEsol": "5.5e11, 6.4e11, 7.8e11, 8.6e11", "RPBE": "5.7e11, 6.6e11, 7.9e11, 8.8e11", "fastest_over_slowest": "1.2, 1.1, 1.1, 1.1"}}, "routes_in_r²SCAN+rVV10": {"barrier for hopping, in the easiest direction": "Routes of this height span the whole plane. On the corrected potential one of them has 2 moves, of 1.5 and 1.5 Å, and advances by (1.3, -2.2) Å."}, "sites_and_saddles_in_r²SCAN+rVV10": {"lowest site": {"place": "an fcc hollow (above no atom of the second layer)", "nearest_neighbours_A": "1 Cu at 2.58, 2 Cu at 2.59", "height_over_the_clean_slab's_outermost_atom_A": 2.07, "most_displaced_atom_of_the_slab": "Cu, by 0.05 Å", "adatom's_Bader_charge_e": 0.39, "adatom's_Hirshfeld_moment_muB": 4.27, "cell's_moment_muB": 4.95, "change_in_the_work_function_eV": -0.77, "atoms_around_the_adatom_A": "Mo 0.00 0.00 0.00; Cu -1.30 -0.74 -2.10; Cu 1.33 -0.74 -2.09; Cu 0.02 1.53 -2.09; Cu 0.02 -2.91 -2.03; Cu -2.52 1.48 -2.03; Cu 2.55 1.48 -2.03"}, "saddle of the hop": {"energy_over_the_lowest_site_eV": 0.024, "place": "a bridge", "nearest_neighbours_A": "2 Cu at 2.53, 1 Cu at 2.84", "height_over_the_clean_slab's_outermost_atom_A": 2.06, "most_displaced_atom_of_the_slab": "Cu, by 0.10 Å", "adatom's_Bader_charge_e": 0.39, "adatom's_Hirshfeld_moment_muB": 4.27, "cell's_moment_muB": 4.95, "change_in_the_work_function_eV": -0.76, "adatom's_rough_share_of_the_motion_along_the_path": 0.97, "atoms_around_the_adatom_A": "Mo 0.00 0.00 0.00; Cu 1.36 0.14 -2.13; Cu -1.36 0.14 -2.13; Cu 0.00 -2.03 -1.99; Cu 0.00 2.29 -1.99; Cu 2.56 -2.07 -2.04; Cu -2.56 -2.07 -2.04; Cu 2.56 2.36 -2.04; Cu -2.56 2.36 -2.04; Cu 0.00 -0.60 -4.09"}, "other site 1": {"energy_over_the_lowest_site_eV": 0.013, "place": "an hcp hollow (above an atom of the second layer)", "nearest_neighbours_A": "3 Cu at 2.59", "height_over_the_clean_slab's_outermost_atom_A": 2.08, "most_displaced_atom_of_the_slab": "Cu, by 0.05 Å", "adatom's_Bader_charge_e": 0.39, "adatom's_Hirshfeld_moment_muB": 4.29, "cell's_moment_muB": 4.95, "change_in_the_work_function_eV": -0.77, "atoms_around_the_adatom_A": "Mo 0.00 0.00 0.00; Cu 0.00 -1.51 -2.10; Cu -1.31 0.76 -2.10; Cu 1.31 0.76 -2.10; Cu -2.54 -1.46 -2.04; Cu 2.54 -1.46 -2.04; Cu 0.00 2.94 -2.04; Cu 0.00 0.01 -4.10"}}, "clean_surface": {"work_function_eV": {"r²SCAN+rVV10": 4.88, "PBEsol": 4.89, "RPBE": 4.53}, "top_layer's_d_band_centre_from_the_Fermi_level_eV": {"r²SCAN+rVV10": {"Cu": -2.57}}}, "free_atom": {"moment_muB": {"r²SCAN+rVV10": 6.0, "PBEsol": 6.0, "RPBE": 6.0}}, "run_times": ["r²SCAN+rVV10 relaxation of a bulk metal in the DFT code (1 atoms): 8 s on 8 vCPUs (AMD EPYC).", "r²SCAN+rVV10 relaxation of a clean slab (64 atoms): 277 s on 16 vCPUs (AMD EPYC).", "search for sites and paths on the learned potential PET-MAD-S v1.6.0 (65 atoms): 191 s on 8 vCPUs (AMD EPYC).", "r²SCAN+rVV10 single points that steer the search in the DFT code, 4 runs (65 atoms): 88 to 161 s each on 16 vCPUs (AMD EPYC, Intel Xeon).", "search for sites and paths on the learned potential PET-OMat-S v1.0.0, corrected to the DFT points so far, 3 runs (65 atoms): 82 to 244 s each on 8 vCPUs (AMD EPYC).", "r²SCAN+rVV10 points that settle a minimum, and its search for lower states, in the DFT code, 2 runs (65 atoms): 694 to 695 s each on 16 vCPUs (Intel Xeon).", "r²SCAN+rVV10 points that settle a saddle, and its search for lower states, in the DFT code (65 atoms): 731 s on 16 vCPUs (Intel Xeon 6975P-C).", "r²SCAN+rVV10 single point of a clean slab, with the search for lower states, in the DFT code (64 atoms): 398 s on 16 vCPUs (AMD EPYC).", "r²SCAN+rVV10 states of a free atom in the DFT code (1 atoms): 25 s on 8 vCPUs (AMD EPYC).", "r²SCAN+rVV10 single points for the adatom's vibrations in the DFT code, 2 runs (65 atoms): 485 to 551 s each on 16 vCPUs (Intel Xeon).", "PBEsol relaxation of a bulk metal in the DFT code (1 atoms): 7 s on 8 vCPUs (AMD EPYC).", "PBEsol relaxation of a clean slab, 2 runs (64 atoms): 25 to 278 s each on 16 vCPUs (AMD EPYC).", "PBEsol single point of a clean slab, with the search for lower states, in the DFT code (64 atoms): 299 s on 16 vCPUs (AMD EPYC).", "PBEsol states of a free atom in the DFT code (1 atoms): 10 s on 8 vCPUs (AMD EPYC).", "PBEsol points that settle a minimum, and its search for lower states, in the DFT code, 2 runs (65 atoms): 234 to 309 s each on 16 vCPUs (AMD EPYC, Intel Xeon).", "PBEsol points that settle a saddle, and its search for lower states, in the DFT code (65 atoms): 491 s on 16 vCPUs (AMD EPYC 9755).", "RPBE relaxation of a bulk metal in the DFT code (1 atoms): 6 s on 8 vCPUs (AMD EPYC).", "RPBE relaxation of a clean slab, 2 runs (64 atoms): 23 to 258 s each on 16 vCPUs (AMD EPYC).", "RPBE single point of a clean slab, with the search for lower states, in the DFT code (64 atoms): 257 s on 16 vCPUs (AMD EPYC).", "RPBE states of a free atom in the DFT code (1 atoms): 9 s on 8 vCPUs (AMD EPYC).", "RPBE points that settle a minimum, and its search for lower states, in the DFT code, 2 runs (65 atoms): 190 to 330 s each on 16 vCPUs (AMD EPYC).", "RPBE points that settle a saddle, and its search for lower states, in the DFT code (65 atoms): 298 s on 16 vCPUs (Intel Xeon)."]}